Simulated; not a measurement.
{"conductor": "Rh (fcc)", "boundary": "Σ9 (114)[1-10] symmetric tilt boundary", "disorientation_deg": 38.9, "guest": "C", "series": ["The resistance that guests add to the Σ9 (114)[1-10] symmetric tilt boundary of Rh (fcc)", "The resistance that C adds to conductors' grain boundaries"], "method": "Landauer transmission at zero bias between two semi-infinite perfect crystals, from plane-wave PAW DFT in our DFT code, in r²SCAN, PBEsol and LAK (the meta-GGA of Lebeda, Aschebrock and Kümmel), all on one structure. The junction's potential comes from a slab of 121 atoms, with about 15 Å or more of each crystal, k-points that span 38 Å or more, a Gaussian smearing of 0.1 eV and no search for lower electronic states. Each crystal's potential comes from a bulk run of its own. The plane waves fade out smoothly around 450 eV in r²SCAN, 390 eV in PBEsol and 570 eV in LAK. The conductance per area, G, is averaged over the electrons' energies at 300 K, with the atoms at rest, and is summed over 486 inequivalent k-points in r²SCAN, which the program refined. With G₁ and G₂ the perfect crystals' ballistic conductances, the specific resistance is 1/G − (1/G₁ + 1/G₂)/2, a formula that takes the arriving electrons' directions to be randomised. 1 fΩ m² is 10⁻¹⁵ Ω m². Those sizes and methods are of the cell with 3.26 guests per nm². The clean boundary has the same cutoffs, in its own repeat.", "structure_found_by": "The clean boundary is flat, ordered and at 0 K. 1,774 trials on interatomic potentials, ranked by the learned potential PET-MAD, proposed its forms. r²SCAN relaxed the best in a periodic bicrystal, whose boundaries are about 12 Å apart, and this is the lowest that ended soundly, or the simplest that ties with it. It was then set between two perfect crystals at r²SCAN's lattice, which were held at the offset of that bicrystal's grains, and r²SCAN relaxed the 24 Å between them again, in a slab with about 7 Å or more of each. At 0.82 guests per nm², a learned potential proposed the guest's sites, r²SCAN relaxed 7 of them, and the lowest sound one was taken. Each denser cell starts from that site in a smaller repeat, with no new search, so it needn't be the lowest form at its coverage, and whether it would form wasn't calculated. Every cell was relaxed as a bicrystal with guests at one of its two boundaries, whose grains could part and slide, and then between perfect crystals as the clean one was. The guests are an ordered array, and not a random one. The dilute guest had no moment over 0.1 μB, so no cell has spin.", "tests": "On 15 ordered grain boundaries in 11 conductors, 25 Å of each crystal in the slab changed the resistance by at most 0.5%. Relaxing a region about 10 Å thicker around each of those boundaries changed its resistance by at most 2%. As a second code, SIESTA with TBtrans repeated 200 of our smaller ordered boundaries in PBEsol, on the same structures and by the same formula. Of those, 95 had a guest, and 183 were drawn at random. It gave no result on 2 more. Our DFT code's whole resistance differed from SIESTA's by a median 1.3%, and by at most 20%. In seven null tests, in which the guest was the host's own atom in a shaken supercell, the resistance came within 1.5% of the clean boundary's, and our margin for a real change is twice that. Without the refined run, what the guests add in the main method moved by a median 0.2% of the clean boundary's resistance, and by at most 3%, in 51 cells of 19 cases. A null test at copper's coherent twin was then 3.6% off, so without that run the margin is 7% at a boundary that reflects under a tenth.", "lab_check": "We found no usable measurement of what a known amount of an impurity adds to a boundary's resistance. On elemental metals' clean boundaries this method missed its lab check, as in earlier studies, since real polycrystals resisted up to several times as much.", "the_dilute_site": {"about": "In r²SCAN, PBEsol and RPBE, on r²SCAN's structures, scaled to each method's lattice, at a fixed length and at 0 K. A negative energy favours the boundary over the guest's lowest site in the bulk. In 20 tests, twice the area moved such an energy by about 0.04 eV on average (3 to 6% of the mean size), and by 0.2 eV at most. The lab check above isn't of these energies.", "sort": "an added atom", "distance_from_the_boundary's_plane_A": 2.72, "segregation_energy_eV": {"r²SCAN": -0.56, "PBEsol": -0.55, "RPBE": -0.45}}, "by_coverage": [{"guests_per_nm2": 0.82, "guests'_spacing_along_their_rows_and_between_those_A": [10.7, 11.3], "doubts": ["Some of these results are doubtful; see the notes after them."], "results": {"r²SCAN": {"specific_resistance_fOhm_m2": 0.433, "conductance_per_fOhm_m2": 1.171, "perfect_crystal's_ballistic_conductance_per_fOhm_m2": 2.37, "percent_of_channels_reflected": 50.7, "program's_estimate_of_the_k_sum's_error_in_the_conductance_percent": 0.8}, "PBEsol": {"specific_resistance_fOhm_m2": 0.441, "conductance_per_fOhm_m2": 1.155, "perfect_crystal's_ballistic_conductance_per_fOhm_m2": 2.36, "percent_of_channels_reflected": 51.0, "program's_estimate_of_the_k_sum's_error_in_the_conductance_percent": 0.9}, "LAK": {"specific_resistance_fOhm_m2": 0.424, "conductance_per_fOhm_m2": 1.187, "perfect_crystal's_ballistic_conductance_per_fOhm_m2": 2.39, "percent_of_channels_reflected": 50.4, "program's_estimate_of_the_k_sum's_error_in_the_conductance_percent": 0.8}}, "clean_boundary's_specific_resistance_fOhm_m2": {"r²SCAN": 0.41, "PBEsol": 0.419, "LAK": 0.399}, "added_resistance_fOhm_m2": {"r²SCAN": 0.023, "PBEsol": 0.023, "LAK": 0.025}, "added_as_percent_of_the_clean": {"r²SCAN": 6, "PBEsol": 5, "LAK": 6}, "agreement": "All 3 methods with a value have it raise the resistance, by 5% to 6%.", "in_r²SCAN": {"guest's_neighbours_within_1.25_times_its_shortest_bonds_A": {"Rh": [1.99, 1.99, 2.05, 2.06, 2.06, 2.06]}, "widening_over_the_clean_boundary_A": 0.05, "grains'_slide_from_the_start_A": 0.01, "largest_change_in_a_distance_under_3.5_A_from_the_start_A": 0.02, "guest's_Bader_charge_e": -0.59}, "notes_on_the_results": {"doubts": ["In r²SCAN and PBEsol and LAK this cell or the clean one lacks the second, refined self-consistent run, so their difference is less sure."]}}, {"guests_per_nm2": 3.26, "guests'_spacing_along_their_rows_and_between_those_A": [2.7, 11.4], "doubts": ["Some of these results are doubtful; see the notes after them."], "results": {"r²SCAN": {"specific_resistance_fOhm_m2": 0.538, "conductance_per_fOhm_m2": 1.041, "perfect_crystal's_ballistic_conductance_per_fOhm_m2": 2.37, "percent_of_channels_reflected": 56.0, "program's_estimate_of_the_k_sum's_error_in_the_conductance_percent": 0.9}, "PBEsol": {"specific_resistance_fOhm_m2": 0.547, "conductance_per_fOhm_m2": 1.03, "perfect_crystal's_ballistic_conductance_per_fOhm_m2": 2.36, "percent_of_channels_reflected": 56.3, "program's_estimate_of_the_k_sum's_error_in_the_conductance_percent": 0.8}, "LAK": {"specific_resistance_fOhm_m2": 0.528, "conductance_per_fOhm_m2": 1.057, "perfect_crystal's_ballistic_conductance_per_fOhm_m2": 2.39, "percent_of_channels_reflected": 55.8, "program's_estimate_of_the_k_sum's_error_in_the_conductance_percent": 0.9}}, "clean_boundary's_specific_resistance_fOhm_m2": {"r²SCAN": 0.41, "PBEsol": 0.419, "LAK": 0.399}, "added_resistance_fOhm_m2": {"r²SCAN": 0.129, "PBEsol": 0.128, "LAK": 0.129}, "added_as_percent_of_the_clean": {"r²SCAN": 31, "PBEsol": 31, "LAK": 32}, "agreement": "All 3 methods with a value have it raise the resistance, by 31% to 32%.", "in_r²SCAN": {"guest's_neighbours_within_1.25_times_its_shortest_bonds_A": {"Rh": [2.02, 2.02, 2.05, 2.06, 2.06, 2.09]}, "widening_over_the_clean_boundary_A": 0.16, "grains'_slide_from_the_start_A": 0.07, "largest_change_in_a_distance_under_3.5_A_from_the_start_A": 0.17, "guest's_Bader_charge_e": -0.56}, "notes_on_the_results": {"doubts": ["In r²SCAN and PBEsol and LAK this cell or the clean one lacks the second, refined self-consistent run, so their difference is less sure."]}}], "the_boundary": {"about": "In r²SCAN, for the clean boundary in the periodic bicrystal. A bond joins atoms within 3.24 Å. An atom is disturbed if its neighbours lie, as a root mean square, over a tenth of the shortest bond from their places in either grain.", "lattice_constants_A": [3.801, 3.801, 3.801], "energy_J_m2": 1.258, "excess_volume_A3_per_A2": 0.16, "repeat's_area_A2": 30.6, "the_boundary's_plane_is": "a glide plane", "disturbed_atoms_per_nm2": 45.7, "net_bonds_missing_per_nm2": 6.5, "shortest_distances_A": {"bicrystal": {"Rh–Rh": 2.57}, "bulk": {"Rh–Rh": 2.69}}}, "structure_at_3.26_guests_per_nm2": {"guest's_place_among_the_atoms_between_counted_from_0": 21, "repeat_in_the_plane_A": [[2.6874, 0.0, 0.0], [0.0, 11.4019, 0.0]], "lower_crystal": {"fills_the_heights_below_A": 0.067, "vectors_A": [[-2.6874, 0.0, 0.0], [0.0, -11.4019, 0.0], [1.3437, -4.4341, 0.4479]], "atoms_A": [["Rh", 2.016, 2.845, 6.113]]}, "atoms_between_A": [["Rh", 0.672, 3.48, 0.29], ["Rh", 2.016, 10.449, 0.751], ["Rh", 0.672, 6.013, 1.178], ["Rh", 2.016, 1.585, 1.64], ["Rh", 0.672, 8.547, 2.079], ["Rh", 2.016, 4.11, 2.523], ["Rh", 0.672, 11.097, 2.996], ["Rh", 2.016, 6.641, 3.409], ["Rh", 0.672, 2.222, 3.89], ["Rh", 2.016, 9.183, 4.307], ["Rh", 0.672, 4.738, 4.758], ["Rh", 2.016, 0.327, 5.243], ["Rh", 0.672, 7.268, 5.633], ["Rh", 2.016, 2.844, 6.16], ["Rh", 0.672, 9.814, 6.514], ["Rh", 2.016, 5.364, 6.975], ["Rh", 0.672, 0.986, 7.525], ["Rh", 2.016, 7.928, 7.847], ["Rh", 0.672, 3.511, 8.406], ["Rh", 2.016, 10.391, 8.827], ["Rh", 0.672, 6.056, 9.123], ["C", 0.672, 0.384, 9.522], ["Rh", 0.672, 8.433, 10.112], ["Rh", 2.016, 1.751, 10.174], ["Rh", 2.016, 4.377, 10.591], ["Rh", 0.672, 10.772, 11.303], ["Rh", 0.672, 6.418, 11.702], ["Rh", 0.672, 3.011, 12.37], ["Rh", 2.016, 8.563, 12.451], ["Rh", 2.016, 0.823, 13.013], ["Rh", 2.016, 5.207, 13.54], ["Rh", 0.672, 10.096, 14.083], ["Rh", 2.016, 2.87, 14.641], ["Rh", 0.672, 7.358, 14.679], ["Rh", 2.016, 0.427, 15.536], ["Rh", 0.672, 4.838, 15.832], ["Rh", 2.016, 9.22, 16.229], ["Rh", 0.672, 2.311, 16.834], ["Rh", 2.016, 6.739, 17.084], ["Rh", 0.672, 11.128, 17.666], ["Rh", 2.016, 4.224, 18.097], ["Rh", 0.672, 8.615, 18.488], ["Rh", 2.016, 1.645, 19.02], ["Rh", 0.672, 6.118, 19.385], ["Rh", 2.016, 10.514, 19.887], ["Rh", 0.672, 3.563, 20.323], ["Rh", 2.016, 7.997, 20.749], ["Rh", 0.672, 1.015, 21.238], ["Rh", 2.016, 5.467, 21.64], ["Rh", 0.672, 9.885, 22.12], ["Rh", 2.016, 2.923, 22.557], ["Rh", 0.672, 7.356, 22.998], ["Rh", 2.016, 0.384, 23.466], ["Rh", 0.672, 4.821, 23.889], ["Rh", 2.016, 9.251, 24.35]], "upper_crystal": {"fills_the_heights_above_A": 24.573, "vectors_A": [[2.6874, 0.0, 0.0], [0.0, 11.4019, 0.0], [-1.3437, 4.4341, 0.4479]], "atoms_A": [["Rh", 0.672, 8.618, 18.526]]}}, "run_times": ["r²SCAN relaxation between two leads, in our DFT code (86 atoms): 10 s on one H200.", "r²SCAN relaxation of a bicrystal and its third vector, in our DFT code, 2 runs (216 to 217 atoms): 97 to 435 s each on 32 vCPUs (AMD EPYC, Intel Xeon).", "r²SCAN relaxation between two leads, in our DFT code, in which at least one calculation stopped for want of memory: 394 s on 32 vCPUs (AMD EPYC).", "r²SCAN relaxation between two leads, in our DFT code (345 atoms): 73 s on one H100.", "r²SCAN transmission in our DFT code (481 atoms): 1,237 s on one H100.", "PBEsol transmission in our DFT code (481 atoms): 1,334 s on one H100.", "LAK transmission in our DFT code (481 atoms): 3,603 s on one H100.", "r²SCAN transmission in our DFT code, 2 runs (120 to 121 atoms): 892 to 1,225 s each on 32 vCPUs (AMD EPYC, AMD EPYC 9755).", "PBEsol transmission in our DFT code, 2 runs (120 to 121 atoms): 814 to 4,128 s each on 32 vCPUs (Intel Xeon).", "LAK transmission in our DFT code, 2 runs (120 to 121 atoms): 1,082 to 1,144 s each on 32 vCPUs (AMD EPYC, AMD EPYC 9755).", "r²SCAN relaxation of a bicrystal and its third vector, in our DFT code, 2 runs (54 to 55 atoms): 46 to 65 s each on 16 vCPUs (AMD EPYC, Intel Xeon).", "r²SCAN relaxation between two leads, in our DFT code (87 atoms): 289 s on 32 vCPUs (AMD EPYC 9755)."]}